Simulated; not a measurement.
{"formula": "RbGaH2", "space_group": "Pnma", "property": "orbital make-up of the electronic states", "method": {"name": "r²SCAN, with Löwdin's projections of the states", "program": "our DFT code", "known_error": "In our tests on 61 crystals, our DFT code and VASP agreed within 0.05 eV on a centre and 1 point on a share nine times in ten, but another choice of orbitals often changes a share by 10 to 60% of itself, and typically moves a centre by 0.1 eV, or by 0.3 for an early metal's d and 0.7 for a metal's p."}, "notes": ["Our DFT code projects the states on free atoms' orbitals, made orthogonal by Löwdin's method, and our own script averages over energy, so counts and shares are approximate.", "A shell's centre is the mean energy of the middle 80% of its filled states, over all its element's atoms, and its marks are the means around their 10% and 90% points. Its count includes its share of the bonds, so a formally empty shell has one too.", "Energies are from the valence-band top, and states are counted down to −12 eV, or −17 for Rb 4p, Ga 4s and Ga 4p. A shell may have gaps between its marks, so its centre is a mean and needn't be a level. Weight in a distant band can pull a mark far out, and the centre too.", "The shares of the highest filled and the lowest empty state are means over any states that are degenerate with them. Those within 0.3 eV can differ, since a flatter band nearby can outweigh that state.", "The rest of the states lies in shells that aren't named, such as most elements' outer s, or in no orbital, as between the atoms. At the lowest empty state it is so large that the named shells are a poor description. Most metals' empty p shells aren't projected on, so their neighbours' counts and shares take in part of that weight.", "These states are calculated without spin–orbit coupling, which would split Rb 4p.", "The remaining notes are on the crystal's structure and ground state.", "The gap in r²SCAN is typically 20 to 30% too narrow, by our tests."], "values": {"filled_shells": {"Rb 4p": {"electrons_per_atom": 6.0, "centre_eV": -12.28, "lower_mark_eV": -12.5, "upper_mark_eV": -12.1}, "Ga 4s": {"electrons_per_atom": 1.0, "centre_eV": -7.05, "lower_mark_eV": -8.6, "upper_mark_eV": -2.5}, "Ga 4p": {"electrons_per_atom": 2.4, "centre_eV": -2.86, "lower_mark_eV": -7.0, "upper_mark_eV": -0.9}, "H 1s": {"electrons_per_atom": 1.2, "centre_eV": -4.15, "lower_mark_eV": -7.5, "upper_mark_eV": -2.2}}, "shares_within_0.3_eV_of_the_valence_band_top_percent": {"Ga 4p": 96, "Ga 4s": 1, "the rest": 2}, "shares_within_0.3_eV_of_the_conduction_band_bottom_percent": {"Ga 4p": 29, "Ga 4s": 27, "H 1s": 5, "the rest": 39}, "shares_of_the_highest_filled_state_percent": {"Ga 4p": 99, "the rest": 1}, "shares_of_the_lowest_empty_state_percent": {"Ga 4s": 42, "Ga 4p": 13, "the rest": 44}}, "structure": {"cell": {"a": 7.464, "b": 4.488, "c": 9.462}, "sites": [["Rb", "4c", 0.1235, 0.25, 0.1746], ["Ga", "4c", 0.0629, 0.25, 0.5342], ["H", "4c", 0.1003, 0.25, 0.7057], ["H", "4c", 0.2757, 0.25, 0.4821]], "relaxed_in": "r²SCAN", "starting_structure": "a measured one, of the deuterated compound, from the Crystallography Open Database"}, "ground_state": {"method": "r²SCAN", "program": "our DFT code", "energy_above_hull_meV_per_atom": 0, "magnetic_order": "none"}, "notes_on_the_results": {"notes": ["The highest energy at which Rb 4p holds most of the states is −12.10 eV, and the next band begins 3.30 eV above that."]}, "run_times": {"this_property": ["Our DFT code, r²SCAN single point with density of states (16 atoms, 72 k-points, 624-point k-mesh for the density of states): 21 s on 16 vCPUs (AMD EPYC)."]}}